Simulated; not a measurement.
{"formula": "VGe2", "space_group": "P6_222", "property": "a calculation that gave no result", "of": {"calculation": "a search for hops corrected by DFT", "settings": {"ion": "Ge", "by": "interstitial", "directions": 1}}, "method": {"name": "a search for hops corrected by DFT, for the crystal as relaxed in r²SCAN", "program": "UPET 0.3.1, and the DFT code"}, "caution": "The crystal's structure or ground state is in some doubt; see the notes after the results.", "structure": {"cell": {"a": 4.775, "c": 6.582}, "sites": [["V", "3c", 0.5, 0, 0], ["Ge", "6i", 0.1662, 0.3324, 0]], "relaxed_in": "r²SCAN", "starting_structure": "a calculated one from the Materials Project"}, "ground_state": {"method": "r²SCAN", "program": "dft", "energy_above_hull_meV_per_atom": 95, "magnetic_order": "ferromagnetic"}, "notes_on_the_results": {"notes": ["No barrier is given for interstitial Ge, since one candidate hop's saddle wasn't reached or wasn't sought, and the learned potential's rough energy halfway along it, 0.56 eV in this supercell, leaves open that this hop gives a lower path, once 0.20 eV is allowed for that energy's error. The search ran in the learned potential PET-OMat, in a supercell of 72 atoms that repeats every 9.6 Å, with the crystal's lattice held. The interstitial is neutral, since the crystal is a metal. As the potential relaxes it in this supercell, without DFT, the interstitial can rest in several forms. Form A is at (0.00, 0.00, 0.17), with 4 Ge at 2.28 Å and 4 V at 2.66 Å. Form B, which is 0.54 eV higher, is at (0.59, 0.30, 0.17), with 2 V at 2.23 Å and 4 Ge at 2.42 to 2.52 Å. In r²SCAN, form A is the lowest, and form B is 0.85 eV higher. Energies are counted from the interstitial's lowest form, and the potential's values, in the same supercell, are in brackets. Those values, all of the potential's other figures below and the lengths of the hops come from structures that the potential relaxed and DFT didn't. The interstitial's hop calculated in r²SCAN is one from form A to form B, in which 2 atoms move together, by 1.88 and 1.76 Å, with its saddle at 0.85 eV (0.56). The potential's own energies, on structures that it relaxed and DFT didn't, give 0.56 eV in this supercell. Taken as they stand, DFT's give a path in all three directions at 0.85 eV. That figure is at best an upper limit, and doesn't count as a value. In the supercell the potential has 0.56 eV for the saddle that limits its own easiest path, and on the same structures, with no atom moved, a second potential, MACE-MPA-0, has 0.14 eV.", "The remaining notes are on the crystal's structure and ground state.", "Learned potentials relaxed some other structures of this formula and put them higher, and DFT didn't calculate them, so one may still be lower.", "DFT often gives a metal weak moments that the real one lacks, so this one's may not be real."]}, "run_times": {"this_calculation": ["The learned potential PET-OMat, relaxations and nudged elastic bands for an interstitial's hops, then single points of the smaller cell in MACE-MPA-0 (73 atoms, at least 8 paths, minima and saddles relaxed again with 217 atoms): 25 min on 16 vCPUs (Intel Xeon).", "The learned potential PET-OMat, finite-difference Hessian to precondition DFT's steps, 3 runs (73 atoms): 56 to 61 s each on 4 vCPUs (AMD EPYC), summing to 2.9 min.", "r²SCAN single point, 6 runs (73 atoms, 100 k-points, spin-polarised): 4.5 to 25 min each on 16 vCPUs, summing to 97 min.", "Together these used 33 vCPU-hours."]}}